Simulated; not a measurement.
{"material": "Pt on 3C-SiC(001)", "family": "contacts to silicon carbide", "design": {"semiconductor": "3C-SiC", "face": "(001)", "contact": "Pt"}, "name": "Pt on 3C-SiC(001)", "semiconductor": "3C-SiC", "semiconductor_face": "(001)", "contact": "Pt", "contact_structure": "fcc", "contact_space_group": "Fm-3m", "spin": "none, so any magnetic order is left out", "terminating_element": null, "segregated_element": null, "method": "Periodic cells of alternating semiconductor and contact, each with two interfaces and its own orientation of the contact, which takes the strain. The learned potential PET-MAD chose each cell's endings and arrangement. Our DFT code then relaxed all but the semiconductor's middle in r²SCAN (PAW, 480 eV). A barrier joins r²SCAN's Fermi level to the bulk's HSE06 band edges through the electrostatic potential in that middle, with spin–orbit coupling in the valence edge. It and the interface energy are means of the cell's two interfaces. The interface energy is against the bulk semiconductor and the strained contact, whose strain energy is the learned potential's, at the chemical potentials given, which are in the middle of any range that is left free, and against the pure element for any added atoms. That with no reservoir has each cell at the potentials that favour it least, of those that the two crystals allow. A relaxation has settled once its forces are under 0.12 eV/Å and the next step promises under 0.03 eV, or once they are under 0.35 eV/Å and two steps have gained under 0.03 eV.", "check_against_measurements": {"summary": "This method failed its comparison with measurements on such contacts. Against 8 published barriers of cleanly laid or reacted contacts on bare 6H-SiC, it was 0.39 eV off (root mean square), and 0.18 eV too high on average. Seven more, on oxygen-covered 3C-SiC, were 0.71 eV too low. Over all 15, the difference between two contacts was 0.51 eV off, which is worse than the 0.41 eV of predicting none, and had the right sign in only 12 of 23 pairs that differ by 0.2 eV or more. Most compounds, and interface energies, are unchecked. The calculated gaps are 0.11 to 0.14 eV under the measured ones in Hara's thesis (Kyoto University). So these values are this method's, and aren't known to be a real contact's.", "properties": {}}, "notes": ["every interface is clean and at 0 K; the search lets the outer 3 to 4 Å of each crystal mix, which for a reactive metal can take up most or all of the contact, as that may be only 11 Å thick", "the search is short and can miss the lowest arrangement, and the barriers have no image lowering or band bending", "the k-mesh is shifted to leave out the zone's centre, so states at a band's very edge aren't sampled; a negative barrier means that the Fermi level lies in the band, and its size is rough", "VASP supplied the band edges' small steps from the k-mesh to the true extrema, and the spin–orbit shift"], "caution": "Some of these results are doubtful; see the notes after them.", "electron_barrier_eV": 0.86, "hole_barrier_eV": 1.36, "hse06_band_gap_eV": 2.22, "interface_energy_J_per_m2": -0.36, "interface_energy_with_no_reservoir_J_per_m2": 0.01, "values_are": "means over the cells", "cells_without_a_result": 0, "barrier_standard_error_eV": 0.27, "barrier_standard_error_is": "from the 0.27 eV by which such a contact's cells usually scatter", "chemical_potentials_against_the_elements_eV": {"Si": -0.36, "C": -0.36, "Pt": 0.0}, "cells": [{"contact_face": "(100)", "contact_strains_percent": [-1.2, -1.2], "area_angstrom2": 37.9, "formula": "C40Pt33Si45", "electron_barrier_eV": 0.86, "hole_barrier_eV": 1.36, "interface_energy_J_per_m2": -0.36, "k_mesh": [4, 4, 1], "largest_force_eV_per_angstrom": 0.04, "relaxation_settled": true, "thickest_mixed_layer_angstrom": 1.0, "contact_atoms": 33, "contact_atoms_over_3.6_angstrom_from_the_semiconductors": 20, "structure_from_the_learned_potential": {"lattice_angstrom": [[6.157, 0.0, 0.0], [0.0, 6.157, 0.0], [-0.29, -0.908, 38.109]], "species": ["Pt", "Pt", "Pt", "Pt", "Pt", "Si", "Pt", "Pt", "Pt", "Pt", "Si", "Si", "Si", "Si", "C", "C", "C", "C", "Si", "Si", "Si", "Si", "C", "C", "C", "C", "Si", "Si", "Si", "Si", "C", "C", "C", "C", "Si", "Si", "Si", "Si", "C", "C", "C", "C", "Si", "Si", "Si", "Si", "C", "C", "C", "C", "Si", "Si", "Si", "Si", "C", "C", "C", "C", "Si", "Si", "Si", "Si", "C", "C", "C", "C", "Si", "Si", "Si", "Si", "C", "C", "C", "C", "Si", "Si", "Si", "Si", "C", "C", "C", "C", "Si", "Si", "Si", "Si", "C", "C", "C", "C", "Si", "Si", "Si", "Si", "Pt", "Pt", "Pt", "Pt", "Pt", "Pt", "Pt", "Pt", "Pt", "Pt", "Pt", "Pt", "Pt", "Pt", "Pt", "Pt", "Pt", "Pt", "Pt", "Pt", "Pt", "Pt", "Pt", "Pt"], "cartesian_positions_angstrom": [[4.028, 1.212, -14.602], [5.215, 4.973, -14.599], [2.734, 3.699, -14.598], [0.356, 2.493, -14.591], [1.542, 0.014, -14.278], [4.621, 3.087, -13.164], [0.008, 1.386, -12.125], [3.07, 4.783, -12.124], [0.069, 4.721, -12.106], [3.012, 1.446, -12.105], [4.604, 1.517, -10.391], [4.632, 4.65, -10.391], [1.558, 4.64, -10.347], [1.519, 1.528, -10.349], [4.617, 3.083, -9.302], [1.54, 3.083, -9.267], [4.617, 0.004, -9.25], [1.539, 0.005, -9.221], [3.086, 3.08, -8.185], [6.15, 3.085, -8.186], [3.083, 0.003, -8.161], [6.152, 0.005, -8.162], [3.082, 4.614, -7.082], [3.083, 1.547, -7.082], [6.153, 1.55, -7.083], [6.152, 4.617, -7.083], [1.539, 4.616, -5.993], [1.539, 1.545, -5.993], [4.618, 4.616, -5.988], [4.618, 1.544, -5.988], [1.539, 0.002, -4.904], [1.539, 3.08, -4.899], [4.617, 0.002, -4.9], [4.617, 3.08, -4.896], [3.079, 3.079, -3.81], [3.079, 0.0, -3.81], [6.157, 3.079, -3.81], [6.157, 0.0, -3.81], [3.079, 4.618, -2.721], [3.079, 1.539, -2.721], [6.157, 4.618, -2.721], [6.157, 1.539, -2.721], [4.618, 1.539, -1.633], [4.618, 4.618, -1.633], [1.539, 1.539, -1.633], [1.539, 4.618, -1.633], [4.618, 3.079, -0.544], [4.618, 0.0, -0.544], [1.539, 3.079, -0.544], [1.539, 0.0, -0.544], [0.0, 0.0, 0.544], [0.0, 3.079, 0.544], [3.079, 0.0, 0.544], [3.079, 3.079, 0.544], [0.0, 1.539, 1.633], [0.0, 4.618, 1.633], [3.079, 1.539, 1.633], [3.079, 4.618, 1.633], [1.539, 4.618, 2.721], [1.539, 1.539, 2.721], [4.618, 4.618, 2.721], [4.618, 1.539, 2.721], [1.539, 0.0, 3.81], [1.539, 3.079, 3.81], [4.618, 0.0, 3.81], [4.618, 3.079, 3.81], [3.079, 3.076, 4.9], [3.079, -0.002, 4.9], [6.157, 3.076, 4.902], [6.158, -0.002, 4.902], [3.079, 4.616, 5.987], [3.079, 1.537, 5.989], [6.158, 4.615, 5.99], [0.0, 1.537, 5.994], [4.616, 4.615, 7.081], [1.542, 4.612, 7.081], [1.543, 1.533, 7.085], [4.616, 1.536, 7.086], [4.615, 3.079, 8.171], [1.544, 3.074, 8.173], [4.613, 6.151, 8.173], [1.541, 6.147, 8.172], [0.0, 3.079, 9.259], [6.157, 6.145, 9.261], [3.082, 3.077, 9.274], [3.076, 6.147, 9.274], [0.0, 1.535, 10.32], [3.08, 1.533, 10.354], [6.157, 4.611, 10.35], [3.08, 4.612, 10.373], [1.529, 1.572, 11.445], [4.632, 1.498, 11.446], [1.535, 4.646, 11.485], [4.626, 4.576, 11.488], [1.542, 0.072, 13.158], [4.603, 2.99, 13.167], [4.856, 6.127, 13.181], [1.298, 3.096, 13.182], [0.009, 1.553, 15.275], [2.583, 2.797, 15.454], [3.598, 0.332, 15.456], [4.956, 4.115, 15.519], [1.231, 5.166, 15.534], [5.565, 5.901, 17.469], [3.092, 4.641, 17.508], [0.621, 3.367, 17.465], [4.332, 2.163, 17.445], [1.848, 0.957, 17.444], [3.718, 0.326, 19.488], [1.251, 5.265, 19.502], [4.949, 4.023, 19.486], [2.462, 2.792, 19.486], [0.023, 1.556, 19.484], [1.869, 0.936, 21.531], [5.594, 5.869, 21.528], [3.077, 4.653, 21.521], [0.636, 3.429, 21.529], [4.329, 2.178, 21.443]]}, "structure_relaxed_in_r2scan": {"lattice_angstrom": [[6.157, 0.0, 0.0], [0.0, 6.157, 0.0], [-0.311, -0.891, 38.026]], "species": ["Pt", "Pt", "Pt", "Pt", "Pt", "Si", "Pt", "Pt", "Pt", "Pt", "Si", "Si", "Si", "Si", "C", "C", "C", "C", "Si", "Si", "Si", "Si", "C", "C", "C", "C", "Si", "Si", "Si", "Si", "C", "C", "C", "C", "Si", "Si", "Si", "Si", "C", "C", "C", "C", "Si", "Si", "Si", "Si", "C", "C", "C", "C", "Si", "Si", "Si", "Si", "C", "C", "C", "C", "Si", "Si", "Si", "Si", "C", "C", "C", "C", "Si", "Si", "Si", "Si", "C", "C", "C", "C", "Si", "Si", "Si", "Si", "C", "C", "C", "C", "Si", "Si", "Si", "Si", "C", "C", "C", "C", "Si", "Si", "Si", "Si", "Pt", "Pt", "Pt", "Pt", "Pt", "Pt", "Pt", "Pt", "Pt", "Pt", "Pt", "Pt", "Pt", "Pt", "Pt", "Pt", "Pt", "Pt", "Pt", "Pt", "Pt", "Pt", "Pt", "Pt"], "cartesian_positions_angstrom": [[4.032, 1.208, -14.622], [5.213, 4.954, -14.622], [2.739, 3.688, -14.617], [0.351, 2.471, -14.612], [1.548, -0.003, -14.365], [4.622, 3.082, -13.138], [0.003, 1.402, -12.123], [3.074, 4.764, -12.124], [0.014, 4.743, -12.109], [3.062, 1.421, -12.11], [4.611, 1.513, -10.373], [4.624, 4.649, -10.373], [1.543, 4.623, -10.366], [1.533, 1.538, -10.365], [4.617, 3.08, -9.298], [1.539, 3.081, -9.277], [4.617, 0.002, -9.244], [1.539, 0.002, -9.247], [3.083, 3.078, -8.187], [6.152, 3.082, -8.188], [3.076, 0.001, -8.165], [6.159, 0.002, -8.166], [3.078, 4.612, -7.085], [3.081, 1.545, -7.084], [6.157, 1.547, -7.086], [6.154, 4.614, -7.085], [1.538, 4.615, -5.995], [1.54, 1.543, -5.995], [4.617, 4.616, -5.993], [4.619, 1.543, -5.993], [1.539, 0.0, -4.904], [1.539, 3.079, -4.9], [4.618, 0.001, -4.903], [4.618, 3.079, -4.899], [3.079, 3.079, -3.81], [3.079, 0.0, -3.81], [6.157, 3.079, -3.81], [6.157, 0.0, -3.81], [3.079, 4.618, -2.721], [3.079, 1.539, -2.721], [6.157, 4.618, -2.721], [6.157, 1.539, -2.721], [4.618, 1.539, -1.633], [4.618, 4.618, -1.633], [1.539, 1.539, -1.633], [1.539, 4.618, -1.633], [4.618, 3.079, -0.544], [4.618, 0.0, -0.544], [1.539, 3.079, -0.544], [1.539, 0.0, -0.544], [0.0, 0.0, 0.544], [0.0, 3.079, 0.544], [3.079, 0.0, 0.544], [3.079, 3.079, 0.544], [0.0, 1.539, 1.633], [0.0, 4.618, 1.633], [3.079, 1.539, 1.633], [3.079, 4.618, 1.633], [1.539, 4.618, 2.721], [1.539, 1.539, 2.721], [4.618, 4.618, 2.721], [4.618, 1.539, 2.721], [1.539, 0.0, 3.81], [1.539, 3.079, 3.81], [4.618, 0.0, 3.81], [4.618, 3.079, 3.81], [3.079, 3.079, 4.902], [3.079, 0.0, 4.902], [6.157, 3.078, 4.906], [6.158, 0.001, 4.906], [3.079, 4.618, 5.992], [3.079, 1.54, 5.993], [6.158, 4.618, 5.999], [0.001, 1.539, 6.002], [4.614, 4.62, 7.088], [1.545, 4.617, 7.089], [1.545, 1.538, 7.092], [4.614, 1.541, 7.091], [4.614, 3.084, 8.179], [1.551, 3.079, 8.184], [4.609, 6.158, 8.183], [1.546, 6.153, 8.181], [0.002, 3.083, 9.261], [6.157, 6.154, 9.261], [3.086, 3.082, 9.288], [3.076, 6.155, 9.289], [0.002, 1.541, 10.33], [3.082, 1.541, 10.386], [6.159, 4.619, 10.349], [3.081, 4.618, 10.4], [1.522, 1.56, 11.464], [4.64, 1.525, 11.467], [1.526, 4.65, 11.492], [4.635, 4.589, 11.493], [1.492, 0.055, 13.175], [4.684, 3.029, 13.181], [4.955, 6.147, 13.187], [1.217, 3.093, 13.191], [-0.001, 1.521, 15.309], [2.614, 2.767, 15.34], [3.574, 0.297, 15.353], [4.959, 4.064, 15.566], [1.231, 5.148, 15.54], [5.56, 5.895, 17.456], [3.089, 4.644, 17.459], [0.636, 3.345, 17.456], [4.313, 2.146, 17.438], [1.848, 0.958, 17.403], [3.695, 0.337, 19.426], [1.246, 5.256, 19.414], [4.938, 4.024, 19.423], [2.454, 2.8, 19.427], [0.013, 1.545, 19.439], [1.836, 0.934, 21.433], [5.579, 5.85, 21.434], [3.062, 4.674, 21.423], [0.631, 3.427, 21.43], [4.306, 2.183, 21.358]]}}], "notes_on_the_results": {"notes": ["a negative interface energy may mean that the two crystals gain by reacting, or may come from where a free chemical potential was put in its range. The barrier is that of the arrangements found, and another search could give a different one", "the search could add or remove atoms at the chemical potentials given, as if from a reservoir, and the interface energy includes what that gained; had the two crystals been their only source, with pure elements left over, the same cells would give 0.01 J/m², or less if those elements reacted in turn"]}, "run_times": ["structure search with the learned potential PET-MAD (118 atoms): 560 s on 16 vCPUs (AMD EPYC).", "r²SCAN relaxation in our DFT code (118 atoms): 64 s on 16 vCPUs (AMD EPYC).", "r²SCAN single point in our DFT code (118 atoms): 339 s on 16 vCPUs (AMD EPYC)."]}